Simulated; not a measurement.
{"formula": "Ba2GaGeN", "space_group": "P2_1/m", "property": "vacancy", "of": {"defect": "N vacancy", "charge": 0}, "method": {"name": "r²SCAN+rVV10 supercell, relaxed in a fixed cell", "program": "dft", "known_error": "In 25 pure metals the vacancy's energy was 0.3 eV from the measured one on average and up to 1.1 eV off, and five vacancies other than O's in compounds with a gap were 0.2 to 1.1 eV too low; no alloy or metallic compound was checked, and of magnetic compounds only two oxides, whose O vacancies were 0.3 and 0.9 eV too high."}, "notes": ["It is in a supercell of 60 atoms that repeats every 11.1 Å.", "In the compound the chemical potential of N is at most its element's, and wherever it is lower, the vacancy costs less by as much.", "This functional tends to spread electrons that may really be localised, with a distortion and a deep level, and no starting structure was made to localise a single one.", "Only the neutral defect was calculated, though in a crystal with a gap a charged one may cost less."], "caution": "Some of these results are doubtful; see the notes after them.", "structure": {"cell": {"a": 7.246, "b": 4.184, "c": 9.265, "beta": 108.86}, "sites": [["Ba", "2e", 0.1887, 0.25, 0.3819], ["Ba", "2e", 0.2033, 0.25, 0.9609], ["Ga", "2e", 0.5398, 0.25, 0.754], ["Ge", "2e", 0.6575, 0.25, 0.297], ["N", "2e", 0.8146, 0.25, 0.8281]], "relaxed_in": "r²SCAN+rVV10", "starting_structure": "a measured one from the Crystallography Open Database"}, "values": {"formation_energy_with_its_atom_put_in_its_element_eV": 1.51, "the_same_with_no_atom_moved_eV": 1.81, "element_as": "N₂ molecules", "change_of_net_moment_muB": null}, "ground_state": {"method": "r²SCAN+rVV10", "program": "dft", "energy_above_hull_meV_per_atom": 0, "magnetic_order": "none"}, "notes_on_the_results": {"notes": ["Relaxing moves the nearest atom, Ga, by 0.18 Å inwards.", "It has no moment in this cell, where both spins share an odd number of electrons equally, though a lone vacancy would have at least one unpaired. The crystal's gap in r²SCAN+rVV10 is 0.10 eV, and the vacancy leaves 1.0 electrons in the conduction band or near it. Electrons or holes crowd the band of so small a cell, and an estimate of that, 0.12 eV, has been taken off the energy. Even so, the vacancy's energy can lie 0.5 eV from a lone one's.", "A learned potential (PET-OMat) gave DFT its first guess, and found no other low minimum by pushing the atoms around this vacancy.", "The remaining notes are on the crystal's structure and ground state.", "In r²SCAN+rVV10, a gap as narrow as this crystal's is often half the real one, or less."]}, "run_times": {"this_property": ["The learned potential PET-OMat, relaxations of a supercell with a vacancy (59 atoms, 1 defect position): 23 s on 16 vCPUs (AMD EPYC).", "r²SCAN+rVV10 relaxation in a fixed cell, 2 runs (8 k-points): 57 s (59 atoms, 5 steps) and 64 s (60 atoms, 4 steps) on 16 vCPUs (Intel Xeon).", "r²SCAN+rVV10 single point, 5 runs: from 18 s (10 atoms, 216 k-points) to 2.0 min (59 atoms, 36 k-points) on 16 vCPUs, summing to 5.5 min.", "r²SCAN+rVV10 single point (10 atoms, 48 k-points): 23 s on 4 vCPUs (Intel Xeon).", "Together these used 2.1 vCPU-hours.", "Its runs, timed or not, include those on the perfect crystal, but not any shared ones behind its element's energy."]}}